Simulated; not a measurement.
{"stack_from_the_bottom_up": "Ru(0001) | Ni3Si(111)", "subject": "The electrical resistance and the adhesion of a clean, sharp join of two conductors, as at the floor of a via in a chip's wiring.", "series": ["Sharp joins with Ru(0001) (what changes is the other conductor, and with it the match of the lattices)", "Sharp joins with Ni3Si(111) (what changes is the other conductor, and with it the match of the lattices)"], "method": {"structure": "Plane-wave PAW r²SCAN in our DFT code, at 0 K, with a smooth cutoff centred on 480 eV and no spin–orbit coupling. The slab has 145 atoms and 83 Å², with vacuum beyond it and a dipole correction. Its crystals share one plane lattice, at which each bulk was relaxed along the normal. Each lead's outer planes keep that bulk's spacing, and the upper ones move as one block. The rest was relaxed with 12 k-points in the plane and 0.2 eV of Gaussian smearing, without spin.", "search": "The learned potentials PET-MAD-XS and PET-MAD proposed forms, in 360 relaxations and short anneals. Those varied each crystal's translation and twin, and the number of each lead's atoms at its face (by whole formula units), which come from or go to its bulk. 2 of 2 independent searches ended within 0.01 J/m² of PET-MAD's lowest. r²SCAN relaxed 1 form, and the lowest that kept both leads' crystals whole is given. The faces, their terminations and orientation, and the repeat were chosen, and not searched. The interfaces were kept sharp, so mixing and reaction weren't tried.", "resistance": "Landauer transmission at zero bias between two semi-infinite perfect crystals, from plane-wave PAW DFT in our DFT code, in r²SCAN, PBEsol and LAK (the meta-GGA of Lebeda, Aschebrock and Kümmel), all on one structure. The junction's potential comes from a slab of 290 atoms, with about 15 Å or more of each crystal, k-points that span 57 Å or more, Fermi–Dirac occupations at 300 K and no search for lower electronic states. Each crystal's potential comes from a bulk run of its own. The plane waves fade out smoothly around 480 eV in r²SCAN, 360 eV in PBEsol and 570 eV in LAK. The conductance per area, G, is averaged over the electrons' energies at 300 K, with the atoms at rest, and is summed over 74 inequivalent k-points in r²SCAN, on a fixed mesh of 12×12. With G₁ and G₂ the perfect crystals' ballistic conductances, the specific resistance is 1/G − (1/G₁ + 1/G₂)/2, a formula that takes the arriving electrons' directions to be randomised. 1 fΩ m² is 10⁻¹⁵ Ω m².", "adhesion": "The work of adhesion parts two materials. A bare lead is left with a perfect, pure face, for which any atoms come from or go to its bulk. Each half keeps the stack's plane lattice, and was shaken and relaxed by r²SCAN, with no search for reconstructions. The energies are single points with 22 k-points and 0.15 eV of smearing, extrapolated to none, each with a search for lower electronic states, which tries other magnetic orders in r²SCAN only. PBEsol and RPBE use r²SCAN's structures, scaled evenly to their own mean volume of the two leads."}, "checks_and_errors": {"resistance": "This method missed its lab check. On sharp joins of 27 pairs of elemental metals, the main method differed from the resistances measured in cold, mostly sputtered multilayers by a factor of 1.8 on average, with 16 too high, and several off by over threefold. A magnet counted by a quarter of the sum of its two spins' resistances. Without the 4 pairs that mix most in those samples the mean factor was 1.6. Where two pairs' measurements differ by over 75%, it ordered them rightly 83% of the time. Through a layer of h-BN it was many orders of magnitude under the one measurement, whose transferred sheet may not have been in clean contact. We found no usable measurement for a conducting liner, a residue or a compound's join. As a second code, SIESTA with TBtrans repeated 88 of our smaller junctions in PBEsol, on the same structures and by the same formula. Of those, 53 had a liner or residue, and 81 were drawn at random. It gave no result on 2 more. It hadn't finished 2 more. Our DFT code's whole resistance differed from SIESTA's by a median 1.9%, and by at most 17%.", "adhesion": "Works of adhesion missed our lab check, on 12 similar pairs, nearly all with Cu. Clean cells at 0 K differed from the measurements, most of which were made hot, by 99% of their size on average (10 too high).", "our_tests_of_these_stacks": "In 12 stacks, longer leads with refined k-points moved the resistance by under 4%, but by 9% through graphene. In eight, denser k-points moved the work by under 1%. Relaxing 4 Å more of each lead moved the work by up to 3%, and the resistance by up to 4% in six joins and by 5, 9 and 21% through three crystalline films. In 12 joins drawn at random, a search of twice the effort from another seed found a form over 0.01 J/m² lower once, by 0.02 J/m². Another orientation can change both values far more. ", "limits": "A real join is often rough, mixed or contaminated. A small repeat has no widely spaced misfit dislocations, and fixes the crystals' orientation and strain."}, "layers_in_r²SCAN": {"lower Ru": {"crystal": "hcp", "surface_cells": 13, "principal_strains_in_the_plane_percent": [0.2, 0.2], "strain_along_the_normal_percent": -0.1}, "upper Ni3Si": {"crystal": "L12", "surface_cells": 4, "principal_strains_in_the_plane_percent": [-0.2, -0.2], "strain_along_the_normal_percent": 0.2, "least_angle_between_its_closest_rows_and_those_of_the_crystal_below_deg": 14}, "atoms_added_to_the_lower_and_the_upper_lead's_perfect_face": [0, 0]}, "resistance": {"by_method": {"r²SCAN": {"specific_resistance_fOhm_m2": 3.51, "conductance_per_fOhm_m2": 0.1867, "perfect_crystal's_ballistic_conductance_per_fOhm_m2": {"lower Ru": 1.68, "upper Ni3Si": 0.323}, "percent_of_channels_reflected": {"lower Ru": 88.9, "upper Ni3Si": 42.1}, "percent_that_must_reflect_for_want_of_a_channel_at_the_same_wavevector_of_this_cell": {"lower Ru": 80.0, "upper Ni3Si": 0.0}, "change_in_the_resistance_on_every_other_k_point_percent": 2.3}, "PBEsol": {"specific_resistance_fOhm_m2": 3.96, "conductance_per_fOhm_m2": 0.1681, "perfect_crystal's_ballistic_conductance_per_fOhm_m2": {"lower Ru": 1.67, "upper Ni3Si": 0.296}, "percent_of_channels_reflected": {"lower Ru": 89.9, "upper Ni3Si": 43.1}, "percent_that_must_reflect_for_want_of_a_channel_at_the_same_wavevector_of_this_cell": {"lower Ru": 82.0, "upper Ni3Si": 0.0}, "change_in_the_resistance_on_every_other_k_point_percent": 4.8}, "LAK": {"specific_resistance_fOhm_m2": 3.02, "conductance_per_fOhm_m2": 0.2114, "perfect_crystal's_ballistic_conductance_per_fOhm_m2": {"lower Ru": 1.68, "upper Ni3Si": 0.354}, "percent_of_channels_reflected": {"lower Ru": 87.4, "upper Ni3Si": 40.3}, "percent_that_must_reflect_for_want_of_a_channel_at_the_same_wavevector_of_this_cell": {"lower Ru": 79.0, "upper Ni3Si": 2.0}, "change_in_the_resistance_on_every_other_k_point_percent": -1.1}}, "range_across_methods_as_percent_of_their_mean": 26.8, "what_it_adds_to_a_via_of_10_by_10_nm_in_r²SCAN_ohm": 35.1, "specific_resistance_if_the_join_scattered_every_electron_at_random_from_r²SCAN's_leads_fOhm_m2": 1.85}, "adhesion": {"lower Ru | upper Ni3Si": {"work_of_adhesion_J_m2": {"r²SCAN": 3.95, "PBEsol": 4.28, "RPBE": 3.23}, "work_functions_of_the_parted_faces_in_r²SCAN_eV": {"lower half": 4.94, "upper half": 5.05}}}, "with_copper_for_comparison": {"Cu(111) | Ru(0001)": {"specific_resistance_fOhm_m2": {"r²SCAN": 1.05, "PBEsol": 1.06, "LAK": 1.04}, "work_of_adhesion_J_m2": {"r²SCAN": 3.33, "PBEsol": 3.56, "RPBE": 2.57}}, "Cu(111) | Ni3Si(111)": {"specific_resistance_fOhm_m2": {"r²SCAN": 7.41, "PBEsol": 7.99, "LAK": 6.62}, "work_of_adhesion_J_m2": {"r²SCAN": 3.37, "PBEsol": 3.6, "RPBE": 2.54}}}, "bonds_and_charges_in_r²SCAN": {"lower Ru | upper Ni3Si": {"spacing_of_the_two_first_layers_A": 2.2, "their_ranges_of_heights_A": [0.1, 0.34], "pairs_of_the_two_materials": {"Ru-Si": {"shortest_A": 2.39, "within_3.07_A": {"per_nm2": 8.5, "mean_A": 2.52}}, "Ru-Ni": {"shortest_A": 2.41, "within_3.3_A": {"per_nm2": 44.7, "mean_A": 2.76}}}, "atoms_at_the_interface": {"lower Ru": {"Ru": {"atoms": 13, "mean_bader_charge_e": -0.04, "mean_hirshfeld_moment_muB": 0.01}}, "upper Ni3Si": {"Si": {"atoms": 4, "mean_bader_charge_e": 0.53, "mean_hirshfeld_moment_muB": 0.0}, "Ni": {"atoms": 12, "mean_bader_charge_e": -0.14, "mean_hirshfeld_moment_muB": 0.05}}}}, "the leads' deeper relaxed planes": {"lower Ru": {"Ru": {"atoms": 26, "mean_bader_charge_e": 0.01, "mean_hirshfeld_moment_muB": 0.0}}, "upper Ni3Si": {"Si": {"atoms": 8, "mean_bader_charge_e": 0.48, "mean_hirshfeld_moment_muB": -0.01}, "Ni": {"atoms": 24, "mean_bader_charge_e": -0.16, "mean_hirshfeld_moment_muB": 0.07}}}, "net_bader_charge_e_per_nm2": {"lower Ru": -0.4, "upper Ni3Si": 0.4}}, "notes": ["r²SCAN found moments of up to 0.3 μB in the stack and 0.3 μB in the upper half, counting the slab's far faces. The other methods' single points lost them, so those moments may be an artefact of r²SCAN."], "structure": {"about": "The relaxed slab. Its first 26 atoms and its next 32 are perfect crystal, which the lower and the upper lead continue.", "cell_A": [[9.7742, 0.0, 0.0], [-4.8871, 8.4647, 0.0], [0.0, 0.0, 32.0]], "atoms_A": [["Ru", 0.0, 0.0, 8.628], ["Ru", -0.752, 2.605, 8.628], ["Ru", -1.504, 5.209, 8.628], ["Ru", -2.256, 7.814, 8.628], ["Ru", 1.88, 1.953, 8.628], ["Ru", 1.128, 4.558, 8.628], ["Ru", 0.376, 7.162, 8.628], ["Ru", 4.511, 1.302, 8.628], ["Ru", 3.759, 3.907, 8.628], ["Ru", 3.007, 6.511, 8.628], ["Ru", 7.143, 0.651, 8.628], ["Ru", 6.391, 3.256, 8.628], ["Ru", 5.639, 5.86, 8.628], ["Ru", -3.759, 7.38, 6.5], ["Ru", 0.376, 1.519, 6.5], ["Ru", -0.376, 4.124, 6.5], ["Ru", -1.128, 6.728, 6.5], ["Ru", 3.007, 0.868, 6.5], ["Ru", 2.256, 3.473, 6.5], ["Ru", 1.504, 6.077, 6.5], ["Ru", 5.639, 0.217, 6.5], ["Ru", 4.887, 2.822, 6.5], ["Ru", 4.135, 5.426, 6.5], ["Ru", 3.383, 8.031, 6.5], ["Ru", 7.519, 2.17, 6.5], ["Ru", 6.767, 4.775, 6.5], ["Si", 0.179, 6.406, 23.201], ["Si", 5.066, 6.406, 23.201], ["Si", 7.51, 2.173, 23.201], ["Si", 2.622, 2.173, 23.201], ["Ni", 1.401, 4.29, 23.201], ["Ni", 6.288, 4.29, 23.201], ["Ni", 8.731, 0.057, 23.201], ["Ni", 3.844, 0.057, 23.201], ["Ni", 2.622, 6.406, 23.201], ["Ni", -2.265, 6.406, 23.201], ["Ni", 0.179, 2.173, 23.201], ["Ni", 5.066, 2.173, 23.201], ["Ni", -1.043, 4.29, 23.201], ["Ni", 3.844, 4.29, 23.201], ["Ni", 6.288, 0.057, 23.201], ["Ni", 1.401, 0.057, 23.201], ["Si", -2.265, 4.995, 25.204], ["Si", 2.622, 4.995, 25.204], ["Si", 5.066, 0.763, 25.204], ["Si", 0.179, 0.763, 25.204], ["Ni", -1.043, 2.879, 25.204], ["Ni", 3.844, 2.879, 25.204], ["Ni", 1.401, 7.111, 25.204], ["Ni", -3.486, 7.111, 25.204], ["Ni", 0.179, 4.995, 25.204], ["Ni", 5.066, 4.995, 25.204], ["Ni", 7.51, 0.763, 25.204], ["Ni", 2.622, 0.763, 25.204], ["Ni", 6.288, 2.879, 25.204], ["Ni", 1.401, 2.879, 25.204], ["Ni", -1.043, 7.111, 25.204], ["Ni", 3.844, 7.111, 25.204], ["Ru", -3.769, 7.382, 15.004], ["Ru", 0.416, 1.451, 14.962], ["Ru", -0.335, 4.088, 14.96], ["Ru", -1.131, 6.726, 15.005], ["Ru", 3.006, 0.875, 15.005], ["Ru", 2.29, 3.467, 14.985], ["Ru", 1.472, 6.048, 14.984], ["Ru", 5.549, 0.216, 14.962], ["Ru", 4.893, 2.884, 14.961], ["Ru", 4.117, 5.468, 14.984], ["Ru", 3.321, 8.012, 14.961], ["Ru", 7.513, 2.172, 15.063], ["Ru", 6.799, 4.853, 14.961], ["Ru", 4.863, 8.45, 12.892], ["Ru", -0.759, 2.603, 12.92], ["Ru", -1.485, 5.201, 12.892], ["Ru", -2.26, 7.815, 12.892], ["Ru", 1.871, 1.95, 12.887], ["Ru", 1.126, 4.546, 12.869], ["Ru", 0.369, 7.169, 12.888], ["Ru", 4.503, 1.329, 12.891], ["Ru", 3.764, 3.917, 12.869], ["Ru", 2.991, 6.517, 12.87], ["Ru", 7.137, 0.656, 12.92], ["Ru", 6.39, 3.256, 12.92], ["Ru", 5.64, 5.861, 12.887], ["Ru", -3.763, 7.382, 10.765], ["Ru", 0.369, 1.518, 10.764], ["Ru", -0.376, 4.114, 10.753], ["Ru", -1.131, 6.729, 10.765], ["Ru", 3.005, 0.87, 10.765], ["Ru", 2.256, 3.47, 10.752], ["Ru", 1.495, 6.078, 10.752], ["Ru", 5.636, 0.223, 10.764], ["Ru", 4.893, 2.831, 10.753], ["Ru", 4.134, 5.433, 10.752], ["Ru", 3.37, 8.035, 10.753], ["Ru", 7.515, 2.172, 10.763], ["Ru", 6.768, 4.774, 10.764], ["Si", 2.603, 2.199, 17.145], ["Si", 7.512, 2.17, 17.452], ["Si", 5.056, 6.372, 17.145], ["Si", 0.215, 6.407, 17.145], ["Ni", -0.94, 8.366, 17.13], ["Ni", 8.892, 0.115, 17.252], ["Ni", 6.207, 4.107, 17.174], ["Ni", 1.324, 4.388, 17.109], ["Ni", 5.042, 2.003, 17.25], ["Ni", 0.07, 2.332, 17.177], ["Ni", -2.443, 6.391, 17.13], ["Ni", 2.753, 6.422, 17.108], ["Ni", 1.486, 0.217, 17.128], ["Ni", 6.487, 0.071, 17.175], ["Ni", 3.8, 4.167, 17.107], ["Ni", -1.172, 4.39, 17.25], ["Si", 0.225, 0.81, 19.21], ["Si", 5.089, 0.698, 19.21], ["Si", 2.625, 4.993, 19.143], ["Si", -2.327, 5.006, 19.209], ["Ni", -3.52, 7.163, 19.16], ["Ni", 1.4, 7.097, 19.14], ["Ni", 3.836, 2.897, 19.191], ["Ni", -1.045, 2.929, 19.264], ["Ni", 2.688, 0.764, 19.16], ["Ni", 7.559, 0.737, 19.264], ["Ni", 5.06, 4.999, 19.14], ["Ni", 0.202, 4.991, 19.191], ["Ni", 3.834, 7.089, 19.192], ["Ni", -1.071, 7.053, 19.161], ["Ni", 1.413, 2.881, 19.142], ["Ni", 6.247, 2.846, 19.263], ["Si", 2.625, 7.796, 21.217], ["Si", -2.264, 7.815, 21.176], ["Si", 0.196, 3.594, 21.217], ["Si", 5.05, 3.591, 21.216], ["Ni", 3.85, 5.69, 21.188], ["Ni", -1.044, 5.686, 21.193], ["Ni", 1.421, 1.465, 21.181], ["Ni", 6.3, 1.441, 21.226], ["Ni", 5.057, 7.825, 21.193], ["Ni", 0.17, 7.8, 21.181], ["Ni", 2.614, 3.584, 21.188], ["Ni", 7.482, 3.586, 21.226], ["Ni", 1.408, 5.707, 21.188], ["Ni", 6.282, 5.716, 21.181], ["Ni", 8.75, 1.489, 21.226], ["Ni", 3.859, 1.471, 21.192]]}, "run_times": ["r²SCAN relaxation of a bulk crystal, in our DFT code (2 atoms): 8 s on 8 vCPUs (AMD EPYC).", "r²SCAN relaxation of a bulk crystal, in our DFT code (4 atoms): 9 s on 16 vCPUs (AMD EPYC).", "r²SCAN relaxation of the bulk crystals on their common plane lattice, in our DFT code (4 atoms): 48 s on 16 vCPUs (Intel Xeon).", "search for the stack's forms with the learned potentials PET-MAD-XS and PET-MAD, 2 runs (145 atoms): 711 to 941 s each on 16 vCPUs (AMD EPYC).", "r²SCAN relaxation of the stack, in our DFT code (145 atoms): 177 s on 32 vCPUs (AMD EPYC).", "r²SCAN single point, in our DFT code (145 atoms): 5,855 s on 32 vCPUs (Intel Xeon).", "r²SCAN relaxation of one of the parted halves, in our DFT code, 2 runs (65 to 80 atoms): 102 to 140 s each on 16 vCPUs (AMD EPYC).", "r²SCAN single point, in our DFT code, 2 runs (65 to 80 atoms): 1,115 to 4,778 s each on 16 vCPUs (AMD EPYC, Intel Xeon).", "PBEsol relaxation of a bulk crystal, in our DFT code, 2 runs (2 to 4 atoms): 10 to 23 s each on 16 vCPUs (AMD EPYC, Intel Xeon).", "PBEsol single point, in our DFT code (65 atoms): 376 s on 16 vCPUs (AMD EPYC).", "RPBE relaxation of a bulk crystal, in our DFT code, 2 runs (2 to 4 atoms): 13 to 71 s each on 16 vCPUs (AMD EPYC, Intel Xeon).", "RPBE single point, in our DFT code (65 atoms): 416 s on 16 vCPUs (AMD EPYC).", "r²SCAN relaxation of one of the parted halves, in our DFT code (80 atoms): 18 s on one H100.", "r²SCAN single point, in our DFT code (80 atoms): 78 s on one H100.", "PBEsol single point, in our DFT code, 2 runs (80 to 145 atoms): 19 to 32 s each on one H100.", "RPBE single point, in our DFT code, 2 runs (80 to 145 atoms): 21 to 41 s each on one H100.", "r²SCAN transmission in our DFT code (290 atoms): 242 s on one H100.", "PBEsol transmission in our DFT code (290 atoms): 221 s on one H100.", "LAK transmission in our DFT code (290 atoms): 363 s on one H100."]}